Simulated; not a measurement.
{"material": "amorphous Zr₀.₇Si₀.₃O₂ on SiGe", "family": "amorphous insulators on silicon, germanium and other cubic channels", "design": {"channel": "SiGe", "host": "Zr", "guest": "Si", "share": 0.3, "nitrogen": 0}, "what": "one periodic stack of amorphous Zr₀.₇Si₀.₃O₂ and SiGe(001), with two interfaces", "formula": "Zr28Ge44O96Si56", "method": "A stack is periodic, with two abrupt interfaces on SiGe(001), and has no native oxide, interlayer, hydrogen or fixed charge. The insulator has just enough extra anions to take the electrons of the faces' cut bonds. The channel is an unstrained, ordered cell of eight atoms, and not a random alloy. The insulator was melted and quenched between the faces by the learned potential PET-MAD, with every mass set to 25 u, under restraints that keep the channel whole, its back bonds free of anions, the anions apart and the film unpolarised. Then r²SCAN relaxed it for up to about eight steps at one k-point, with the channel's inner planes held, and lined up the two sides by the potentials at their atoms. The insulator's edges are medians over 6 cells of the glass alone, which PET-MAD quenched and r²SCAN relaxed. They are from PBE0 with 1/ε∞ of exact exchange, in one snapshot of PET-MAD's zero-point and 300 K vibrations. The channel's edges are HSE06's at r²SCAN's lattice, with the valence edge raised as spin–orbit coupling raises r²SCAN's. The code is our DFT code, but for the channel's lattice and spin–orbit shift and the glass's ε∞, which are VASP's.", "check_against_measurements": {"summary": "This method failed its check, against internal photoemission from one group on 12 channels and photoemission from seven groups on silicon. Between channels, a change in the insulator's conduction edge over the channel's valence edge was 0.68 eV off (root mean square), where 0.5 was allowed and predicting no change gives 0.70. A change of insulator was 0.69 eV off for electrons, against 0.64, and 0.87 for holes, against 0.92. Without silica, both were about twice as far off as predicting no change. Against internal photoemission, the conduction edges of insulators other than silica lay 0.5 eV too low on silicon, on average, and 0.5 eV too high on germanium. Barriers for holes were 0.7 eV too high on average, and Al₂O₃'s and HfO₂'s on silicon 0.9 to 2.3 eV too high. Nine of the alloy channels weren't compared, SiGe among them. The channel's gap, which the barrier for electrons subtracts, is unchecked, as are the density, the permittivity and the bonds.", "properties": {}}, "caveats": ["The potential feels no long-range field, and it sets where the ions near the interface end up, and so the interface's dipole. Melting eight pairs again in r²SCAN moved their mean barriers by up to 0.7 eV, and the standard errors leave that out.", "A stack has a gap if r²SCAN gives it over 0.3 eV at its one k-point. The others are averaged in, and the mean is unsound if they are the majority.", "By our own rule, a cell is partly crystallised if its cations' strongest Bragg peak is over half a perfect crystal's. Glassy ones have 0.15 to 0.4 of it, and some lie between.", "The hybrid's gaps of these glasses can miss those of real films by about 2 eV either way. Silica's is 9.9 eV against a measured 8.9 (Afanas'ev and Stesmans, 2000)."], "this_stack": {"electron_barrier_ev": 2.0, "hole_barrier_ev": 3.345, "r2scan_gap_at_one_k_point_ev": 1.107}, "mean_of_all_stacks": {"electron_barrier_ev": 1.697, "hole_barrier_ev": 3.646, "percent_with_a_gap": 90.0}, "partly_crystallised": false, "strongest_bragg_peak_of_the_cations": 0.235, "mean_atom_of_the_channel_faces": {"bonds_to_insulator_anions": 2.062, "bonds_to_insulator_cations": 0.0, "bonds_along_the_face": 0.0, "share_with_under_four_bonds": 0.0}, "largest_force_left_ev_angstrom": 0.349, "quench_ps": 13.8, "structure_from_learned_potential": {"lattice_angstrom": [[11.106, 0.0, 0.0], [0.0, 11.106, 0.0], [0.0, 0.0, 32.849]], "sites_fractional": [["Si", 0.0442, 0.0151, 0.4269], ["Ge", 0.2382, 0.2357, 0.4174], ["Si", 0.0433, 0.5385, 0.4186], ["Ge", 0.2556, 0.7273, 0.4124], ["Si", 0.5414, 0.0375, 0.4261], ["Ge", 0.7534, 0.2509, 0.429], ["Si", 0.5234, 0.5273, 0.4214], ["Ge", 0.7327, 0.7413, 0.4286], ["Si", 0.1188, 0.3769, 0.3785], ["Ge", 0.3949, 0.1284, 0.3811], ["Si", 0.1291, 0.8773, 0.3798], ["Ge", 0.3964, 0.6186, 0.3725], ["Si", 0.629, 0.3779, 0.3838], ["Ge", 0.89, 0.1238, 0.3868], ["Si", 0.627, 0.885, 0.3836], ["Ge", 0.8892, 0.6416, 0.3823], ["Si", 0.9999, 0.248, 0.3387], ["Ge", 0.2565, 0.005, 0.3391], ["Si", 0.0067, 0.7585, 0.3372], ["Ge", 0.2493, 0.4983, 0.3366], ["Si", 0.5102, 0.2571, 0.3386], ["Ge", 0.7559, 0.0045, 0.3411], ["Si", 0.5123, 0.7604, 0.3372], ["Ge", 0.754, 0.5061, 0.3411], ["Si", 0.1223, 0.125, 0.2958], ["Ge", 0.3778, 0.375, 0.2958], ["Si", 0.1223, 0.625, 0.2958], ["Ge", 0.3778, 0.875, 0.2958], ["Si", 0.6223, 0.125, 0.2958], ["Ge", 0.8778, 0.375, 0.2958], ["Si", 0.6223, 0.625, 0.2958], ["Ge", 0.8778, 0.875, 0.2958], ["Si", 0.0027, 0.0, 0.2536], ["Ge", 0.2472, 0.25, 0.2536], ["Si", 0.0027, 0.5, 0.2536], ["Ge", 0.2472, 0.75, 0.2536], ["Si", 0.5027, 0.0, 0.2536], ["Ge", 0.7472, 0.25, 0.2536], ["Si", 0.5027, 0.5, 0.2536], ["Ge", 0.7472, 0.75, 0.2536], ["Si", 0.1223, 0.375, 0.2113], ["Ge", 0.3778, 0.125, 0.2113], ["Si", 0.1223, 0.875, 0.2113], ["Ge", 0.3778, 0.625, 0.2113], ["Si", 0.6223, 0.375, 0.2113], ["Ge", 0.8778, 0.125, 0.2113], ["Si", 0.6223, 0.875, 0.2113], ["Ge", 0.8778, 0.625, 0.2113], ["Si", 0.0027, 0.25, 0.169], ["Ge", 0.2472, 0.0, 0.169], ["Si", 0.0027, 0.75, 0.169], ["Ge", 0.2472, 0.5, 0.169], ["Si", 0.5027, 0.25, 0.169], ["Ge", 0.7472, 0.0, 0.169], ["Si", 0.5027, 0.75, 0.169], ["Ge", 0.7472, 0.5, 0.169], ["Si", 0.1223, 0.125, 0.1268], ["Ge", 0.3778, 0.375, 0.1268], ["Si", 0.1223, 0.625, 0.1268], ["Ge", 0.3778, 0.875, 0.1268], ["Si", 0.6223, 0.125, 0.1268], ["Ge", 0.8778, 0.375, 0.1268], ["Si", 0.6223, 0.625, 0.1268], ["Ge", 0.8778, 0.875, 0.1268], ["Si", 0.9998, 0.0024, 0.0857], ["Ge", 0.2497, 0.2509, 0.0835], ["Si", 0.9976, 0.5028, 0.0848], ["Ge", 0.253, 0.748, 0.0846], ["Si", 0.5011, 0.998, 0.082], ["Ge", 0.748, 0.2507, 0.0839], ["Si", 0.4952, 0.5046, 0.0854], ["Ge", 0.7456, 0.7512, 0.0833], ["Si", 0.1118, 0.3727, 0.0442], ["Ge", 0.3844, 0.1335, 0.0384], ["Si", 0.1229, 0.8784, 0.0463], ["Ge", 0.3922, 0.6379, 0.0399], ["Si", 0.6099, 0.3748, 0.0448], ["Ge", 0.8828, 0.1268, 0.0421], ["Si", 0.6092, 0.8586, 0.0389], ["Ge", 0.8864, 0.6363, 0.0403], ["Si", 0.0178, 0.2366, 0.9983], ["Ge", 0.2221, 0.0267, 0.0044], ["Si", 0.0382, 0.7434, 0.9993], ["Ge", 0.2303, 0.5169, 0.0087], ["Si", 0.5406, 0.2283, 0.9962], ["Ge", 0.7415, 0.9997, 0.0054], ["Si", 0.5314, 0.7387, 0.977], ["Ge", 0.7205, 0.5247, 0.0086], ["Zr", 0.0698, 0.2293, 0.5874], ["Zr", 0.1106, 0.1702, 0.7425], ["Si", 0.6165, 0.2101, 0.9121], ["O", 0.3443, 0.5286, 0.7785], ["Zr", 0.9074, 0.0153, 0.6651], ["O", 0.2856, 0.0963, 0.7004], ["O", 0.0698, 0.9251, 0.564], ["O", 0.1689, 0.7867, 0.7773], ["O", 0.3946, 0.346, 0.6116], ["O", 0.642, 0.1243, 0.9953], ["O", 0.7573, 0.2423, 0.9202], ["O", 0.8213, 0.3189, 0.4708], ["O", 0.0266, 0.1166, 0.629], ["Si", 0.8436, 0.352, 0.9332], ["Zr", 0.9362, 0.4267, 0.5084], ["Si", 0.555, 0.9333, 0.9074], ["Zr", 0.7306, 0.5747, 0.9124], ["O", 0.7346, 0.4465, 0.687], ["O", 0.5756, 0.9566, 0.6274], ["O", 0.2633, 0.4635, 0.9596], ["Zr", 0.4056, 0.3748, 0.7495], ["O", 0.781, 0.044, 0.6216], ["Zr", 0.464, 0.5367, 0.8343], ["O", 0.6685, 0.7235, 0.736], ["Zr", 0.6614, 0.9, 0.7454], ["O", 0.9577, 0.3032, 0.9586], ["O", 0.14, 0.557, 0.7116], ["O", 0.4367, 0.5036, 0.4594], ["Zr", 0.3296, 0.7417, 0.6414], ["O", 0.281, 0.5559, 0.6255], ["O", 0.5743, 0.8505, 0.9475], ["O", 0.7664, 0.9406, 0.6962], ["O", 0.1256, 0.3915, 0.606], ["O", 0.5063, 0.4889, 0.7105], ["Si", 0.9832, 0.0013, 0.8598], ["Zr", 0.6522, 0.0875, 0.6709], ["Zr", 0.8731, 0.3522, 0.6706], ["O", 0.1501, 0.1127, 0.439], ["O", 0.0253, 0.956, 0.4717], ["O", 0.9124, 0.9059, 0.8882], ["O", 0.4464, 0.7055, 0.5912], ["O", 0.3027, 0.9191, 0.5143], ["Zr", 0.8378, 0.5998, 0.5947], ["O", 0.7093, 0.2082, 0.5547], ["O", 0.2685, 0.9082, 0.8367], ["O", 0.0346, 0.9351, 0.8189], ["O", 0.7593, 0.4442, 0.9619], ["O", 0.5118, 0.7325, 0.6637], ["Zr", 0.6312, 0.6087, 0.6903], ["O", 0.5116, 0.7788, 0.5076], ["O", 0.8011, 0.9518, 0.9576], ["O", 0.5326, 0.2714, 0.9483], ["O", 0.9079, 0.7674, 0.593], ["Si", 0.5843, 0.25, 0.818], ["Zr", 0.2953, 0.4549, 0.4937], ["O", 0.0399, 0.8934, 0.644], ["O", 0.5451, 0.0092, 0.7123], ["O", 0.9405, 0.26, 0.5417], ["O", 0.2403, 0.1685, 0.614], ["O", 0.9922, 0.8151, 0.9593], ["O", 0.4892, 0.1551, 0.7996], ["O", 0.1375, 0.6426, 0.985], ["O", 0.3979, 0.3789, 0.537], ["O", 0.2879, 0.5815, 0.5417], ["Zr", 0.6018, 0.7809, 0.6118], ["O", 0.1826, 0.1619, 0.5391], ["O", 0.4759, 0.9736, 0.4644], ["O", 0.7281, 0.6785, 0.64], ["O", 0.6342, 0.627, 0.9725], ["O", 0.7413, 0.7797, 0.482], ["Zr", 0.1453, 0.9966, 0.5167], ["Zr", 0.5012, 0.3542, 0.662], ["O", 0.2917, 0.9091, 0.6307], ["O", 0.9638, 0.5146, 0.458], ["O", 0.5547, 0.5017, 0.6285], ["Zr", 0.1711, 0.4367, 0.6691], ["O", 0.9332, 0.5104, 0.6361], ["O", 0.3217, 0.3739, 0.6889], ["O", 0.2735, 0.2556, 0.7603], ["O", 0.0996, 0.0405, 0.8863], ["O", 0.4172, 0.6883, 0.9509], ["O", 0.1422, 0.7221, 0.6005], ["Si", 0.6536, 0.7802, 0.5216], ["O", 0.2115, 0.03, 0.7727], ["O", 0.0536, 0.0493, 0.7032], ["O", 0.471, 0.1005, 0.5599], ["O", 0.8873, 0.1011, 0.8445], ["O", 0.4873, 0.9264, 0.7761], ["O", 0.502, 0.2406, 0.7178], ["O", 0.3066, 0.7419, 0.7016], ["Zr", 0.2442, 0.6548, 0.7467], ["O", 0.9708, 0.577, 0.5485], ["O", 0.5893, 0.214, 0.6345], ["Si", 0.8752, 0.8532, 0.9316], ["O", 0.6394, 0.1345, 0.4424], ["O", 0.9522, 0.1751, 0.7729], ["Si", 0.1678, 0.9152, 0.8], ["O", 0.6313, 0.6174, 0.4338], ["Si", 0.038, 0.8258, 0.5999], ["O", 0.8596, 0.4509, 0.8975], ["Zr", 0.4233, 0.5155, 0.5857], ["O", 0.1175, 0.1385, 0.9848], ["Si", 0.4082, 0.8604, 0.4865], ["Zr", 0.6383, 0.0595, 0.5783], ["O", 0.1686, 0.6034, 0.4355], ["Zr", 0.4076, 0.0886, 0.7467], ["O", 0.3397, 0.5237, 0.8751], ["Si", 0.8335, 0.1266, 0.7986], ["O", 0.1208, 0.4254, 0.5198], ["O", 0.6031, 0.0671, 0.9147], ["O", 0.8727, 0.2874, 0.6126], ["O", 0.5759, 0.2604, 0.868], ["O", 0.0509, 0.3167, 0.6953], ["Zr", 0.228, 0.922, 0.9026], ["O", 0.7681, 0.0065, 0.7798], ["O", 0.2645, 0.9532, 0.9602], ["O", 0.4129, 0.9418, 0.8938], ["O", 0.6072, 0.8784, 0.8655], ["O", 0.1918, 0.7501, 0.9027], ["O", 0.2779, 0.3046, 0.4628], ["Zr", 0.1357, 0.5523, 0.5726], ["Si", 0.8144, 0.2949, 0.5676], ["Zr", 0.3529, 0.2197, 0.5683], ["O", 0.3382, 0.7759, 0.4548], ["O", 0.7237, 0.2264, 0.8045], ["O", 0.4513, 0.7055, 0.8197], ["Zr", 0.1906, 0.036, 0.6538], ["O", 0.6641, 0.9013, 0.5503], ["O", 0.6099, 0.5582, 0.8713], ["O", 0.53, 0.3825, 0.8019], ["O", 0.8067, 0.7289, 0.9206], ["O", 0.7942, 0.4358, 0.5552], ["Zr", 0.4538, 0.8736, 0.8317], ["O", 0.8131, 0.1798, 0.6864], ["O", 0.6792, 0.6788, 0.5571], ["Zr", 0.2819, 0.6083, 0.9237]]}, "structure_after_r2scan": {"lattice_angstrom": [[11.106, 0.0, 0.0], [0.0, 11.106, 0.0], [0.0, 0.0, 32.849]], "sites_fractional": [["Si", 0.0296, 0.0146, 0.4235], ["Ge", 0.2294, 0.2329, 0.4189], ["Si", 0.0339, 0.5265, 0.4152], ["Ge", 0.2378, 0.7246, 0.4134], ["Si", 0.5274, 0.0286, 0.4233], ["Ge", 0.7363, 0.2413, 0.428], ["Si", 0.5076, 0.5234, 0.4232], ["Ge", 0.7159, 0.7359, 0.4285], ["Si", 0.1197, 0.3722, 0.3763], ["Ge", 0.3847, 0.1285, 0.3808], ["Si", 0.1206, 0.8754, 0.3792], ["Ge", 0.3853, 0.6214, 0.3745], ["Si", 0.6172, 0.3753, 0.3851], ["Ge", 0.8801, 0.1264, 0.3853], ["Si", 0.6195, 0.8787, 0.3824], ["Ge", 0.8785, 0.6385, 0.3832], ["Si", 0.997, 0.2459, 0.3376], ["Ge", 0.2514, 0.0013, 0.3386], ["Si", 0.9998, 0.7536, 0.3373], ["Ge", 0.2487, 0.4965, 0.3359], ["Si", 0.5049, 0.2544, 0.3384], ["Ge", 0.7515, 0.0003, 0.3403], ["Si", 0.5059, 0.7551, 0.3368], ["Ge", 0.7469, 0.5013, 0.3415], ["Si", 0.1223, 0.125, 0.2958], ["Ge", 0.3778, 0.375, 0.2958], ["Si", 0.1223, 0.625, 0.2958], ["Ge", 0.3778, 0.875, 0.2958], ["Si", 0.6223, 0.125, 0.2958], ["Ge", 0.8778, 0.375, 0.2958], ["Si", 0.6223, 0.625, 0.2958], ["Ge", 0.8778, 0.875, 0.2958], ["Si", 0.0027, 0.0, 0.2536], ["Ge", 0.2472, 0.25, 0.2536], ["Si", 0.0027, 0.5, 0.2536], ["Ge", 0.2472, 0.75, 0.2536], ["Si", 0.5027, 0.0, 0.2536], ["Ge", 0.7472, 0.25, 0.2536], ["Si", 0.5027, 0.5, 0.2536], ["Ge", 0.7472, 0.75, 0.2536], ["Si", 0.1223, 0.375, 0.2113], ["Ge", 0.3778, 0.125, 0.2113], ["Si", 0.1223, 0.875, 0.2113], ["Ge", 0.3778, 0.625, 0.2113], ["Si", 0.6223, 0.375, 0.2113], ["Ge", 0.8778, 0.125, 0.2113], ["Si", 0.6223, 0.875, 0.2113], ["Ge", 0.8778, 0.625, 0.2113], ["Si", 0.0027, 0.25, 0.169], ["Ge", 0.2472, 0.0, 0.169], ["Si", 0.0027, 0.75, 0.169], ["Ge", 0.2472, 0.5, 0.169], ["Si", 0.5027, 0.25, 0.169], ["Ge", 0.7472, 0.0, 0.169], ["Si", 0.5027, 0.75, 0.169], ["Ge", 0.7472, 0.5, 0.169], ["Si", 0.1223, 0.125, 0.1268], ["Ge", 0.3778, 0.375, 0.1268], ["Si", 0.1223, 0.625, 0.1268], ["Ge", 0.3778, 0.875, 0.1268], ["Si", 0.6223, 0.125, 0.1268], ["Ge", 0.8778, 0.375, 0.1268], ["Si", 0.6223, 0.625, 0.1268], ["Ge", 0.8778, 0.875, 0.1268], ["Si", 0.0003, 0.0007, 0.0862], ["Ge", 0.2501, 0.2493, 0.0835], ["Si", 0.9968, 0.5016, 0.0851], ["Ge", 0.2541, 0.7478, 0.0845], ["Si", 0.5024, 0.9966, 0.0824], ["Ge", 0.7489, 0.2479, 0.0842], ["Si", 0.4959, 0.5026, 0.085], ["Ge", 0.7461, 0.7506, 0.0841], ["Si", 0.108, 0.3677, 0.0449], ["Ge", 0.3821, 0.1281, 0.0378], ["Si", 0.1208, 0.8745, 0.0465], ["Ge", 0.387, 0.6309, 0.0387], ["Si", 0.6067, 0.3659, 0.0447], ["Ge", 0.881, 0.1214, 0.0419], ["Si", 0.6087, 0.8541, 0.04], ["Ge", 0.8833, 0.6322, 0.0401], ["Si", 0.016, 0.2304, 0.9992], ["Ge", 0.2193, 0.0204, 0.0047], ["Si", 0.037, 0.7369, 0.0003], ["Ge", 0.2262, 0.5086, 0.0097], ["Si", 0.5392, 0.2177, 0.9953], ["Ge", 0.7405, 0.991, 0.0065], ["Si", 0.5172, 0.7198, 0.9814], ["Ge", 0.7195, 0.5134, 0.0106], ["Zr", 0.0474, 0.2102, 0.5896], ["Zr", 0.1075, 0.137, 0.7394], ["Si", 0.6144, 0.1857, 0.9114], ["O", 0.3417, 0.4707, 0.782], ["Zr", 0.8783, 0.9912, 0.6637], ["O", 0.2602, 0.0701, 0.6998], ["O", 0.0345, 0.9497, 0.5593], ["O", 0.1662, 0.7438, 0.7792], ["O", 0.3533, 0.3302, 0.6169], ["O", 0.6435, 0.1173, 0.9946], ["O", 0.7527, 0.2276, 0.9195], ["O", 0.7976, 0.2998, 0.4727], ["O", 0.9909, 0.1229, 0.6377], ["Si", 0.8354, 0.339, 0.9341], ["Zr", 0.9196, 0.4096, 0.5049], ["Si", 0.5467, 0.9096, 0.9108], ["Zr", 0.7209, 0.5629, 0.9159], ["O", 0.7762, 0.4379, 0.6876], ["O", 0.5479, 0.9387, 0.6279], ["O", 0.2582, 0.4503, 0.9608], ["Zr", 0.4221, 0.3285, 0.7535], ["O", 0.7547, 0.029, 0.6227], ["Zr", 0.4649, 0.5114, 0.8352], ["O", 0.6683, 0.6882, 0.7349], ["Zr", 0.6455, 0.8626, 0.7447], ["O", 0.9512, 0.293, 0.9593], ["O", 0.1337, 0.5273, 0.712], ["O", 0.4194, 0.4974, 0.4611], ["Zr", 0.3453, 0.709, 0.6553], ["O", 0.2618, 0.5506, 0.633], ["O", 0.5576, 0.8397, 0.9536], ["O", 0.7354, 0.9163, 0.6945], ["O", 0.1122, 0.3638, 0.6087], ["O", 0.5342, 0.4323, 0.7133], ["Si", 0.9781, 0.9701, 0.8584], ["Zr", 0.6114, 0.0585, 0.6734], ["Zr", 0.8715, 0.2972, 0.6755], ["O", 0.1367, 0.1087, 0.4399], ["O", 0.9995, 0.9557, 0.4676], ["O", 0.9057, 0.8807, 0.8885], ["O", 0.4358, 0.6837, 0.5982], ["O", 0.2774, 0.9293, 0.5113], ["Zr", 0.8189, 0.5982, 0.583], ["O", 0.691, 0.199, 0.5574], ["O", 0.2649, 0.8752, 0.8372], ["O", 0.032, 0.8981, 0.8189], ["O", 0.7497, 0.4268, 0.9636], ["O", 0.5256, 0.7165, 0.6677], ["Zr", 0.6409, 0.5694, 0.6884], ["O", 0.4852, 0.7854, 0.5091], ["O", 0.7981, 0.9407, 0.9583], ["O", 0.5271, 0.2505, 0.9461], ["O", 0.8686, 0.7762, 0.5805], ["Si", 0.5921, 0.2318, 0.8162], ["Zr", 0.2814, 0.4462, 0.4975], ["O", 0.0065, 0.8838, 0.6345], ["O", 0.5114, 0.9562, 0.7124], ["O", 0.9212, 0.2521, 0.5446], ["O", 0.2131, 0.1253, 0.612], ["O", 0.9933, 0.8094, 0.96], ["O", 0.4858, 0.1653, 0.79], ["O", 0.1351, 0.6353, 0.9864], ["O", 0.3839, 0.3647, 0.541], ["O", 0.2707, 0.5619, 0.5482], ["Zr", 0.5936, 0.7653, 0.6113], ["O", 0.1637, 0.1664, 0.538], ["O", 0.4529, 0.9675, 0.4604], ["O", 0.7189, 0.6482, 0.6347], ["O", 0.6272, 0.6125, 0.9761], ["O", 0.716, 0.7848, 0.4813], ["Zr", 0.1211, 0.008, 0.5106], ["Zr", 0.4809, 0.3228, 0.6617], ["O", 0.2623, 0.859, 0.6478], ["O", 0.9588, 0.4668, 0.4509], ["O", 0.5346, 0.4755, 0.6333], ["Zr", 0.1762, 0.4102, 0.6693], ["O", 0.958, 0.5388, 0.6145], ["O", 0.3227, 0.3581, 0.6966], ["O", 0.2758, 0.213, 0.7595], ["O", 0.0933, 0.0165, 0.884], ["O", 0.4172, 0.6672, 0.9481], ["O", 0.1029, 0.7276, 0.5805], ["Si", 0.6283, 0.7817, 0.5208], ["O", 0.2091, 0.9859, 0.7711], ["O", 0.0337, 0.0118, 0.7027], ["O", 0.446, 0.0901, 0.558], ["O", 0.8817, 0.066, 0.8412], ["O", 0.4901, 0.9184, 0.7845], ["O", 0.4929, 0.1874, 0.71], ["O", 0.341, 0.6777, 0.7154], ["Zr", 0.2395, 0.6008, 0.7531], ["O", 0.9419, 0.5747, 0.535], ["O", 0.5599, 0.1833, 0.6314], ["Si", 0.8715, 0.8391, 0.9337], ["O", 0.628, 0.121, 0.4408], ["O", 0.9469, 0.139, 0.7696], ["Si", 0.1652, 0.8747, 0.8003], ["O", 0.6187, 0.6098, 0.4367], ["Si", 0.0017, 0.8294, 0.5875], ["O", 0.8499, 0.4407, 0.8992], ["Zr", 0.3942, 0.4997, 0.5893], ["O", 0.1175, 0.1349, 0.9849], ["Si", 0.3833, 0.8624, 0.4856], ["Zr", 0.6111, 0.0546, 0.58], ["O", 0.1484, 0.6011, 0.4351], ["Zr", 0.3875, 0.0525, 0.7472], ["O", 0.3358, 0.5017, 0.8743], ["Si", 0.8296, 0.0895, 0.7951], ["O", 0.1024, 0.4185, 0.5211], ["O", 0.6028, 0.0425, 0.9143], ["O", 0.8458, 0.2932, 0.6151], ["O", 0.5745, 0.2255, 0.8655], ["O", 0.0537, 0.2849, 0.6981], ["Zr", 0.2223, 0.9034, 0.9036], ["O", 0.7606, 0.9713, 0.7768], ["O", 0.257, 0.9443, 0.9601], ["O", 0.4073, 0.9238, 0.8942], ["O", 0.5974, 0.8369, 0.8715], ["O", 0.1888, 0.7321, 0.904], ["O", 0.2638, 0.2968, 0.4658], ["Zr", 0.0912, 0.5481, 0.5718], ["Si", 0.794, 0.2904, 0.5689], ["Zr", 0.3262, 0.2053, 0.569], ["O", 0.3135, 0.7664, 0.4579], ["O", 0.7255, 0.1948, 0.8015], ["O", 0.4446, 0.6747, 0.8144], ["Zr", 0.1624, 0.0027, 0.6543], ["O", 0.6427, 0.8953, 0.5523], ["O", 0.6001, 0.5432, 0.8746], ["O", 0.5535, 0.3703, 0.8032], ["O", 0.8027, 0.7128, 0.9268], ["O", 0.7727, 0.4269, 0.5528], ["Zr", 0.4489, 0.8381, 0.8351], ["O", 0.7787, 0.1532, 0.6904], ["O", 0.6512, 0.6726, 0.5537], ["Zr", 0.2794, 0.5877, 0.923]]}, "definitions": "The barrier for holes is the channel's valence edge less the insulator's, and that for electrons is the insulator's conduction edge less the channel's. By our own rule, the glass's valence edge passes over one filled level for every 20 anions, which in oxides usually puts it 0.2 to 0.7 eV under the highest, and with nitrogen can put it further. Its conduction edge passes over up to as many empty levels that are spread over fewer than ten atoms.", "run_times": ["r²SCAN and HSE06 on the channel's crystal in our DFT code (8 atoms): 40 s on 16 vCPUs (AMD EPYC).", "melt, quench and vibrations of the glass with PET-MAD, 6 runs (102 atoms): 1,764 to 1,959 s each on 4 vCPUs (AMD EPYC).", "r²SCAN relaxation of the glass in our DFT code, 6 runs (102 atoms): 129 to 312 s each on 16 vCPUs (AMD EPYC, Intel Xeon).", "levels of the glass in our DFT code, once with HSE06 and twice with dielectric-dependent PBE0, 6 runs (102 atoms): 191 to 314 s each on 16 vCPUs (AMD EPYC, Intel Xeon).", "melt and quench of the insulator on the channel with PET-MAD, 10 runs (224 atoms): 493 to 1,827 s each on 16 vCPUs (AMD EPYC, Intel Xeon).", "r²SCAN relaxation of the stack in our DFT code, 10 runs (224 atoms): 147 to 304 s each on 16 vCPUs (AMD EPYC, Intel Xeon)."]}